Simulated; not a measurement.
{"formula": "Ta3S2", "space_group": "Aem2", "property": "dilute substitutional solute", "of": {"solute": "Mn"}, "method": {"name": "r²SCAN supercell, relaxed in a fixed cell and corrected for its strain", "program": "dft", "known_error": "In pure non-magnetic metals, plain r²SCAN missed 22 measured heats of solution by 0.13 eV on average and up to 0.5, 32 changes of volume by 0.6 Å³ and up to 3.8, with transition metals' the worst, and 18 bindings with a vacancy by 0.07 eV and up to 0.2, and all three heats at saturation were 0.3 to 0.7 eV too high; no compound was checked."}, "notes": ["One atom of Mn took the place of one of Ta or S in a supercell of 60 atoms that repeats every 9.4 Å, and the atoms were relaxed in the fixed cell. Each of six unlike sites was calculated.", "An element's sites are numbered in the order in which the structure lists them.", "The values leave out spin–orbit coupling."], "caution": "Some of these results are doubtful; see the notes after them.", "structure": {"cell": {"a": 7.497, "b": 17.327, "c": 5.645}, "sites": [["Ta", "4c", 0.0055, 0.25, 0], ["Ta", "4c", 0.3423, 0.25, 0.2669], ["Ta", "8d", 0.1045, 0.1082, 0.2517], ["Ta", "8d", 0.2802, 0.1669, 0.7445], ["S", "8d", 0.1717, 0.0412, 0.8773], ["S", "8d", 0.4155, 0.1172, 0.3749]], "relaxed_in": "r²SCAN", "starting_structure": "a measured one from the Crystallography Open Database"}, "values": {"replaces": "Ta", "site": ["Ta", "4c", 0.3423, 0.25, 0.2669], "heat_of_solution_from_its_element_eV": 1.1, "chemical_potential_of_the_replaced_atom_for_that_heat_from_its_element_eV": -0.21, "heat_of_solution_at_saturation_eV": 1.4, "change_of_volume_Å3_per_solute_atom": -1.0, "solute_moment_μB": 3.0}, "ground_state": {"method": "r²SCAN", "program": "dft", "energy_above_hull_meV_per_atom": 0, "magnetic_order": "none"}, "notes_on_the_results": {"notes": ["Its heat of solution on Ta2 is 1.10 eV, counted from antiferromagnetic δ-Mn (space group Im-3m, lower in r²SCAN than its usual form). That is for the growth of the host that favours the solute most, with a chemical potential, counted from the element at 0 K, of −0.21 eV for Ta, in equilibrium with solid Ta₂S₃ (structure by analogy). The heat would be 1.35 eV on Ta1, 1.43 eV on S1, 1.50 eV on S2, 1.50 eV on Ta4 and 1.51 eV on Ta3, in the growth that favours each. So those differences needn't be site preferences. The Mn prefers the site of Ta2 to that of S1 by 0.62 eV where the host is grown poorest in Ta, and the site of Ta2 to that of S1 by 0.13 eV where it is poorest in S. At saturation the heat on Ta2 is 1.40 eV, with chemical potentials, counted from the elements at 0 K, of −0.17 eV for Mn and −0.09 eV for Ta, in equilibrium with solid MnS from the Materials Project and solid TaMn (structure by analogy). That heat depends on how stable solid TaMn really is, for which only a predicted structure was used. The higher the heat at saturation, the less dissolves.", "With the Mn on Ta2, relaxing moves the nearest atoms: 2 S by 0.17 Å inwards; 1 Ta by under 0.01 Å. The Mn ends 0.09 Å off the site, and as nearest neighbours has 2 S at 2.29 Å and 1 Ta at 2.84 Å. By the cell's stress and the host's bulk modulus, each atom of Mn would shrink the crystal by 1.0 Å³, or 5% of a mean atom's volume. The Mn has a moment of 2.96 μB. A real solute's may fluctuate or be screened, which this calculation can't show, and its size and heat depend on it. The cell has a net moment of 1.90 μB, along the solute's.", "On Ta1 the Mn would change the volume by −4.9 Å³, has a moment of 3.29 μB, and has 12 Ta at 2.77 to 2.92 Å. On S1 it would change the volume by −2.9 Å³, ends 0.94 Å off the site, has a moment of 3.86 μB, and has 3 S at 2.45 to 2.92 Å and 3 Ta at 2.78 to 2.89 Å. On S2 it would change the volume by −3.7 Å³, ends 0.82 Å off the site, has a moment of 3.88 μB, and has 3 S at 2.60 to 2.94 Å and 4 Ta at 2.74 to 3.06 Å. On Ta4 it would change the volume by −1.5 Å³, has a moment of 3.29 μB, and has 3 S at 2.36 to 2.66 Å and 3 Ta at 2.86 Å.", "No site between the atoms was calculated. Each cell was relaxed again after the Mn had been pushed 0.3 Å off its place, so that no symmetry could hold it. That gained no more than 0.02 eV. A lower form may still have been missed. Zero-point motion and the entropy of vibrations are left out.", "Only the neutral solute was calculated. The host's bands only touch or overlap slightly, so the real crystal may have a gap, and a charged solute may then cost less.", "The remaining notes are on the crystal's structure and ground state.", "The ground state's bands, in r²SCAN, touch or overlap only slightly, and that functional can close a real gap."]}, "run_times": {"this_property": ["Choice of a supercell: 2 s on 16 vCPUs (AMD EPYC).", "r²SCAN single point, 15 runs: from 62 s (60 atoms, 18 k-points, spin-polarised) to 9.4 min (60 atoms, 144 k-points, spin-polarised) on 16 vCPUs (AMD EPYC), summing to 57 min.", "r²SCAN relaxation in a fixed cell, 24 runs (60 atoms, 18 k-points): from 44 s (4 steps) to 4.3 min (spin-polarised, 8 steps) on 16 vCPUs (AMD EPYC), summing to 47 min.", "Together these used 28 vCPU-hours.", "Its runs, timed or not, include those on the perfect crystal, but not any shared ones behind its elements' energies and its competing phases."]}}